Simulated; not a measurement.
{"material": "amorphous SiO₂/largely crystalline HfO₂ with an oxide layer of 75% Tc and 25% Ba", "family": "dipole layers between amorphous silica and largely crystalline hafnia", "design": {"dopant": "Tc", "codopant": "Ba", "share": 25}, "added_cations_1e14_per_cm2": {"Ba": 1.81, "Tc": 5.44}, "method": "Learned potentials made this structure. NEP89 quenched the two films, and PET-MAD relaxed them, and then, with every mass set to 25 u, melted the middle of the stack at 5000 K, held it at 3200 K for 4.5 ps, cooled it to 1400 K in 9 ps and then to 100 K, and relaxed it. r²SCAN at 500 eV (PAW, Γ point, dipole correction) then relaxed it for up to 12 steps, towards 0.12 eV/Å. Atoms tagged 0 stayed where the potentials put them, and those tagged 2 moved as one body. The undoped stacks' and crystalline oxides' values were calculated beforehand in the DFT code, with the same PAW files. A threshold shift is the vacuum step of a blank, which is the same stack with a layer of HfO₂, less this stack's. In trials with Tc alone, no chain of bonds joined the silica to the hafnia in 8 of 11 cells. The shift of such a cell is that of two separate faces with the oxide between them, and not of a bonded gate stack.", "check_against_measurements": "This method missed its check: for six elements, differences between mean shifts were 0.32 V off, where 0.25 was allowed and predicting no change gives 0.44. That supports a large change's direction, and not its size. The other quantities are unchecked. No measured shift was compared for Ba. No measured shift was compared for Tc.", "limits": "There is no silicon channel, gate metal or fixed charge, and the layer was put at the interface by hand. The potentials have no explicit long-range electrostatics. PET-MAD's energies favour large dipoles more than r²SCAN's do, so it probably exaggerates differences between layers. The slab's free faces can set its gap. The melt's height is fixed by an assumed volume for each oxide, which the added thickness mostly repeats.", "note": "This is one small glass. Its step scatters from glass to glass by 0.6 to 1.2 V, depending on the layer, so only the mean of many is a prediction. A state's shares are as the DFT code divides it among the atoms, and another division would give other shares.", "zero_of_the_shifts": "The blank only adds HfO₂ to HfO₂, which should shift nothing, yet its vacuum step lies 0.26 ± 0.05 V from that of the stack with no layer, for an unknown cause. So the zero of these shifts is unsure by about that much, and those from the blank were mostly more negative than the measured ones.", "r2SCAN": {"vacuum_step_hafnia_less_silica_eV": 0.226, "slab_gap_eV": 1.696, "highest_filled_state_shares": {"O": 0.95, "Si": 0.0, "Hf": 0.05, "Tc": 0.0, "Ba": 0.0}, "lowest_empty_state_shares": {"O": 0.5, "Si": 0.0, "Hf": 0.01, "Tc": 0.48, "Ba": 0.01}, "threshold_shift_V": -1.797, "largest_force_left_eV_per_angstrom": 0.08, "dopants": {"Ba": {"effective_coordination_number": 6.21, "oxygen_bond_angstrom": 2.756, "share_of_its_oxygens_on_Si": 0.07, "share_of_its_oxygens_on_Hf": 0.36}, "Tc": {"effective_coordination_number": 3.96, "oxygen_bond_angstrom": 1.713, "share_of_its_oxygens_on_Si": 0.0, "share_of_its_oxygens_on_Hf": 0.33}}, "Si_O_Si_bridges": 48, "oxygens_on_one_Si": 0, "O_O_bonds": 0}, "structure_from_the_learned_potentials": {"cell_angstrom": [10.5, 10.5, 32.0], "elements": "O Si Si O O Si Si O O Si O O O O O O Si Si O O O O O Si O O O O O Si O O Si Si Si O O O O O Si O Si O O Si O Si O O O O O O Si Si Si O Si O Si O O O O O Si Si Si O O O O O O O Hf O O Hf Hf O Hf O Hf O O Hf O O O Hf O O Hf O Hf O O Hf O O O O Hf O O O Hf Hf O O O Hf O Hf O Hf O O O Hf O Hf O Hf O O O Hf O O Hf O O Hf O Hf O O O Hf O O O O O Tc O O O O O O O O O Tc O Tc Tc O O Ba O Ba Tc O O O O O O O Tc", "tags": "0111011010010010000011001111000001011000110100110100011000110100110110001221211212112121121222211112112222122112222121112112211212111221221121221111111111111111111111111111111", "positions_angstrom": [[3.617, 1.126, 7.516], [0.276, 0.849, 11.672], [7.96, 0.695, 12.002], [7.991, 0.771, 10.377], [2.63, 7.328, 5.689], [7.041, 5.643, 11.694], [3.124, 1.396, 11.59], [6.095, 4.151, 5.926], [7.317, 6.855, 12.793], [1.507, 3.139, 6.312], [9.418, 0.23, 6.143], [2.311, 8.522, 10.138], [2.141, 4.634, 6.073], [0.182, 6.115, 6.135], [6.104, 2.891, 10.294], [10.441, 2.784, 5.98], [6.279, 2.517, 6.116], [1.749, 6.162, 6.465], [7.219, 9.412, 6.995], [8.988, 1.961, 8.066], [3.487, 10.338, 11.845], [9.428, 1.217, 12.534], [2.459, 2.173, 5.415], [8.832, 9.543, 7.096], [6.47, 4.291, 12.429], [4.585, 8.097, 11.349], [8.415, 7.93, 10.719], [2.072, 8.137, 12.609], [9.32, 8.074, 6.7], [2.61, 7.685, 8.785], [4.846, 8.746, 6.456], [6.202, 2.205, 7.715], [6.778, 5.261, 6.917], [8.219, 8.171, 12.337], [9.443, 6.507, 7.071], [0.006, 1.318, 10.136], [6.813, 1.698, 12.545], [1.699, 2.822, 7.907], [9.465, 6.393, 8.703], [7.808, 2.2, 5.665], [0.52, 8.177, 12.098], [6.026, 6.131, 10.568], [3.26, 8.761, 6.232], [0.278, 6.984, 10.97], [5.09, 1.649, 5.4], [9.194, 1.832, 6.441], [2.958, 1.62, 10.004], [3.133, 8.794, 11.533], [9.324, 9.931, 8.594], [8.552, 5.382, 11.05], [3.969, 6.852, 9.098], [2.619, 8.9, 7.71], [6.53, 4.688, 8.416], [0.346, 9.729, 11.622], [5.856, 2.831, 11.881], [3.077, 2.262, 8.543], [6.088, 8.315, 7.362], [6.265, 6.781, 6.872], [9.338, 6.642, 10.278], [1.621, 1.577, 12.215], [3.602, 1.123, 5.885], [4.299, 2.398, 12.161], [8.343, 5.433, 6.572], [1.749, 6.509, 8.073], [7.664, 9.673, 12.536], [9.688, 7.956, 13.065], [5.746, 3.326, 8.794], [9.194, 0.897, 9.277], [5.179, 7.379, 10.02], [5.972, 8.356, 8.995], [3.092, 10.142, 5.382], [4.138, 3.494, 8.643], [3.924, 3.151, 22.085], [0.18, 7.878, 24.594], [0.229, 9.629, 26.549], [5.886, 4.983, 20.581], [1.595, 9.627, 25.074], [1.064, 6.332, 14.623], [6.425, 0.12, 20.743], [6.844, 2.62, 25.093], [2.888, 9.454, 20.981], [5.433, 0.875, 24.604], [10.135, 9.862, 19.379], [3.628, 2.586, 18.87], [9.436, 4.371, 26.185], [1.351, 0.652, 20.538], [8.288, 9.625, 26.614], [7.276, 6.426, 20.57], [1.205, 6.225, 22.903], [7.955, 4.37, 24.806], [7.626, 2.566, 20.102], [6.844, 6.121, 25.092], [3.031, 9.625, 26.608], [8.29, 6.124, 26.614], [1.595, 2.626, 25.071], [6.732, 9.821, 23.086], [4.845, 7.558, 22.566], [10.275, 8.261, 17.824], [9.693, 5.762, 16.616], [6.847, 9.622, 25.088], [1.506, 9.624, 22.857], [3.359, 7.526, 21.212], [5.474, 2.62, 26.565], [5.428, 4.37, 24.606], [1.594, 6.127, 25.074], [2.71, 7.878, 24.79], [0.776, 8.605, 20.527], [7.958, 7.872, 24.801], [9.434, 7.873, 26.184], [5.55, 4.316, 22.446], [9.22, 2.313, 22.589], [5.43, 7.866, 24.606], [8.288, 2.62, 26.618], [9.436, 0.874, 26.183], [5.475, 6.119, 26.565], [2.594, 2.311, 20.662], [0.178, 4.376, 24.593], [5.405, 0.749, 22.382], [4.213, 9.501, 22.606], [3.407, 5.114, 13.648], [0.231, 2.626, 26.55], [6.034, 9.178, 19.164], [3.97, 5.661, 22.808], [4.177, 4.374, 26.186], [5.473, 9.623, 26.555], [2.305, 4.599, 22.449], [6.256, 8.109, 21.155], [2.712, 0.875, 24.788], [6.454, 2.541, 22.896], [4.177, 7.874, 26.186], [6.529, 6.151, 22.881], [1.167, 5.966, 18.506], [0.206, 0.755, 22.42], [2.708, 4.379, 24.79], [0.23, 6.124, 26.551], [7.976, 9.465, 21.587], [0.183, 0.88, 24.592], [4.178, 0.873, 26.185], [6.378, 9.06, 17.04], [1.502, 2.547, 22.674], [7.961, 0.873, 24.798], [0.153, 7.947, 22.431], [3.032, 2.626, 26.601], [3.031, 6.128, 26.606], [4.073, 9.222, 19.332], [2.788, 4.879, 16.363], [1.107, 3.646, 14.439], [10.154, 6.546, 18.051], [8.978, 6.124, 19.237], [7.042, 6.567, 15.702], [3.861, 0.843, 21.047], [10.33, 3.084, 20.107], [8.52, 4.749, 21.428], [8.283, 9.134, 19.484], [9.34, 0.468, 20.853], [5.596, 3.286, 16.98], [0.897, 0.818, 15.252], [4.739, 1.971, 17.607], [5.526, 8.486, 14.453], [0.168, 1.715, 16.473], [5.851, 7.779, 15.946], [9.313, 2.593, 15.859], [1.273, 2.751, 17.201], [3.903, 5.88, 18.931], [8.847, 7.526, 21.646], [9.137, 4.811, 14.348], [8.908, 3.106, 21.046], [2.212, 4.341, 20.552], [4.392, 7.095, 16.52], [3.85, 1.258, 16.371], [6.332, 7.137, 18.917], [9.512, 9.642, 22.921], [5.836, 0.805, 18.237], [10.172, 0.582, 17.762], [2.149, 5.0, 14.778]]}, "structure_after_r2SCAN": {"cell_angstrom": [10.5, 10.5, 32.0], "elements": "O Si Si O O Si Si O O Si O O O O O O Si Si O O O O O Si O O O O O Si O O Si Si Si O O O O O Si O Si O O Si O Si O O O O O O Si Si Si O Si O Si O O O O O Si Si Si O O O O O O O Hf O O Hf Hf O Hf O Hf O O Hf O O O Hf O O Hf O Hf O O Hf O O O O Hf O O O Hf Hf O O O Hf O Hf O Hf O O O Hf O Hf O Hf O O O Hf O O Hf O O Hf O Hf O O O Hf O O O O O Tc O O O O O O O O O Tc O Tc Tc O O Ba O Ba Tc O O O O O O O Tc", "tags": "0111011010010010000011001111000001011000110100110100011000110100110110001221211212112121121222211112112222122112222121112112211212111221221121221111111111111111111111111111111", "positions_angstrom": [[3.617, 1.126, 7.516], [0.262, 0.83, 11.675], [7.932, 0.678, 11.989], [7.969, 0.775, 10.361], [2.63, 7.328, 5.689], [7.037, 5.633, 11.694], [3.1, 1.399, 11.586], [6.095, 4.151, 5.926], [7.319, 6.837, 12.795], [1.507, 3.139, 6.312], [9.418, 0.23, 6.143], [2.302, 8.516, 10.13], [2.141, 4.634, 6.073], [0.182, 6.115, 6.135], [6.098, 2.888, 10.289], [10.441, 2.784, 5.98], [6.279, 2.517, 6.116], [1.749, 6.162, 6.465], [7.219, 9.412, 6.995], [8.988, 1.961, 8.066], [3.461, 10.34, 11.828], [9.403, 1.164, 12.527], [2.459, 2.173, 5.415], [8.832, 9.543, 7.096], [6.437, 4.288, 12.42], [4.567, 8.105, 11.346], [8.4, 7.918, 10.715], [2.064, 8.136, 12.61], [9.32, 8.074, 6.7], [2.61, 7.685, 8.785], [4.846, 8.746, 6.456], [6.202, 2.205, 7.715], [6.778, 5.261, 6.917], [8.192, 8.172, 12.33], [9.443, 6.507, 7.071], [-0.008, 1.309, 10.139], [6.794, 1.692, 12.53], [1.699, 2.822, 7.907], [9.465, 6.393, 8.703], [7.808, 2.2, 5.665], [0.5, 8.172, 12.122], [6.013, 6.136, 10.577], [3.26, 8.761, 6.232], [0.255, 6.976, 10.996], [5.09, 1.649, 5.4], [9.194, 1.832, 6.441], [2.939, 1.62, 9.996], [3.11, 8.795, 11.531], [9.324, 9.931, 8.594], [8.521, 5.367, 11.013], [3.969, 6.852, 9.098], [2.619, 8.9, 7.71], [6.53, 4.688, 8.416], [0.368, 9.716, 11.598], [5.839, 2.827, 11.876], [3.077, 2.262, 8.543], [6.088, 8.315, 7.362], [6.265, 6.781, 6.872], [9.326, 6.63, 10.287], [1.599, 1.581, 12.209], [3.602, 1.123, 5.885], [4.285, 2.39, 12.144], [8.343, 5.433, 6.572], [1.749, 6.509, 8.073], [7.595, 9.66, 12.495], [9.652, 8.029, 13.065], [5.746, 3.326, 8.794], [9.185, 0.895, 9.283], [5.173, 7.384, 10.028], [5.972, 8.356, 8.995], [3.092, 10.142, 5.382], [4.138, 3.494, 8.643], [3.865, 3.069, 22.263], [0.1, 7.769, 24.779], [0.148, 9.52, 26.734], [5.828, 4.919, 20.762], [1.514, 9.518, 25.259], [0.824, 6.239, 14.262], [6.357, 0.021, 20.935], [6.763, 2.512, 25.278], [2.822, 9.349, 21.183], [5.352, 0.767, 24.789], [10.08, 9.837, 19.589], [3.484, 2.435, 19.021], [9.355, 4.263, 26.37], [1.262, 0.552, 20.718], [8.207, 9.516, 26.799], [7.241, 6.333, 20.702], [1.145, 6.134, 23.078], [7.874, 4.262, 24.991], [7.502, 2.457, 20.281], [6.763, 6.013, 25.277], [2.95, 9.517, 26.794], [8.209, 6.016, 26.799], [1.514, 2.518, 25.256], [6.649, 9.707, 23.266], [4.799, 7.46, 22.751], [10.294, 8.265, 17.975], [10.136, 5.699, 16.779], [6.766, 9.514, 25.273], [1.432, 9.517, 23.032], [3.309, 7.428, 21.375], [5.393, 2.512, 26.75], [5.347, 4.261, 24.791], [1.513, 6.019, 25.259], [2.629, 7.769, 24.975], [0.677, 8.533, 20.714], [7.877, 7.764, 24.986], [9.353, 7.765, 26.369], [5.49, 4.22, 22.636], [9.193, 2.29, 22.712], [5.349, 7.758, 24.791], [8.208, 2.512, 26.803], [9.355, 0.765, 26.368], [5.394, 6.01, 26.75], [2.504, 2.202, 20.884], [0.097, 4.267, 24.778], [5.332, 0.65, 22.575], [4.136, 9.391, 22.786], [3.177, 4.878, 13.493], [0.15, 2.518, 26.735], [5.965, 9.121, 19.382], [3.914, 5.574, 22.995], [4.096, 4.266, 26.372], [5.392, 9.514, 26.74], [2.251, 4.513, 22.645], [6.202, 8.004, 21.317], [2.631, 0.766, 24.973], [6.387, 2.438, 23.074], [4.096, 7.765, 26.372], [6.474, 6.049, 23.065], [1.177, 6.105, 19.0], [0.124, 0.658, 22.631], [2.627, 4.27, 24.975], [0.149, 6.016, 26.736], [7.914, 9.357, 21.784], [0.102, 0.772, 24.777], [4.097, 0.765, 26.37], [6.379, 9.05, 17.233], [1.443, 2.421, 22.851], [7.88, 0.764, 24.983], [0.079, 7.839, 22.619], [2.95, 2.517, 26.786], [2.95, 6.019, 26.791], [4.018, 9.134, 19.507], [2.567, 5.109, 16.208], [0.891, 3.57, 14.542], [10.24, 6.553, 18.249], [8.89, 6.119, 19.226], [7.401, 6.627, 15.979], [3.782, 0.745, 21.246], [10.232, 2.918, 20.148], [8.516, 4.67, 21.451], [8.25, 9.071, 19.667], [9.252, 0.396, 21.076], [5.523, 3.304, 17.308], [0.668, 0.783, 15.395], [4.667, 1.928, 17.798], [5.748, 8.365, 14.649], [0.064, 1.72, 16.652], [6.054, 7.702, 16.165], [9.187, 2.626, 16.136], [1.255, 2.74, 17.255], [3.887, 5.824, 19.15], [8.784, 7.413, 21.802], [8.945, 4.868, 14.674], [8.845, 2.993, 21.135], [2.14, 4.225, 20.75], [4.658, 6.865, 16.645], [3.871, 1.264, 16.475], [6.287, 7.081, 19.064], [9.438, 9.526, 23.116], [5.746, 0.756, 18.437], [10.117, 0.617, 17.975], [1.928, 4.957, 14.638]]}, "run_times": ["melt and quench of 2 cells with the learned potential PET-MAD, 64 runs (175 atoms): 2,248 to 10,662 s each on 4 vCPUs (AMD EPYC, Intel Xeon).", "r²SCAN relaxation, 127 runs (175 atoms): 218 to 2,602 s each on 16 vCPUs (AMD EPYC, Intel Xeon).", "HSE06 single point, 2 runs (175 atoms): 895 to 1,028 s each on 16 vCPUs (AMD EPYC)."]}